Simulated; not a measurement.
{"formula": "Ba3LaSn2O9", "space_group": "P-3m1", "property": "magnetic ground state among collinear orders", "method": {"name": "r²SCAN", "program": "dft", "known_error": "On oxides and halides that come out as metals without a U in our tests, it told rightly whether a magnet has a net moment or is an antiferromagnet in 25 of 44, and gave moments to 32 of 38 that have no magnetic order. Its competing phases and elements may have used any of our builds. Put on one zero, their energies agreed within 0.13 meV per atom in nine of ten, but about one magnetic run in fifty ended in another state."}, "notes": ["The moments are spins alone, and a site's is that within a sphere whose radius is about 0.4 of its atom's shortest bond.", "A label such as O1 counts that element's sites, in the structure's order.", "The values with spin–orbit coupling rest on a further run, with no atom moved and the spins started along c. All the others leave it out.", "r²SCAN can give a metal moments that are too large, or that the real one lacks, and can choose the wrong order."], "caution": "Some of these results are doubtful; see the notes after them.", "values": {"magnetic_order": "ferromagnetic", "kind_of_order_is_decided_in_this_method": false, "net_moment_μB_per_formula_unit": 1.0, "magnetisation_T": 0.049, "site_moments_μB": {"O1": 0.09, "O2": 0.12}, "spin_polarisation_at_fermi_level_percent": -95, "whole_band_gap_of_the_insulating_spin_eV": 3.65, "with_spin_orbit": {"net_spin_moment_μB_per_formula_unit": 0.99}, "without_it_on_the_same_k_points": {"net_spin_moment_μB_per_formula_unit": 1.0}, "list_of_orders": [{"order": "parallel spins", "energy_meV_per_magnetic_atom": 0}, {"order": "no moments", "energy_meV_per_magnetic_atom": 3.7}]}, "structure": {"cell": {"a": 6.044, "c": 7.544}, "sites": [["Ba", "1a", 0, 0, 0], ["Ba", "2d", "1/3", "2/3", 0.3191], ["La", "1b", 0, 0, 0.5], ["Sn", "2d", "1/3", "2/3", 0.8436], ["O", "3e", 0.5, 0, 0], ["O", "6i", 0.1751, 0.8249, 0.6892]], "relaxed_in": "r²SCAN", "starting_structure": "a calculated one from the Alexandria database"}, "ground_state": {"method": "r²SCAN", "program": "dft", "energy_above_hull_meV_per_atom": 93}, "notes_on_the_results": {"notes": ["By their coarse meshes of k-points, the list's energies can be several meV off.", "The polarisation is averaged over about 0.1 eV, and is negative since it favours the minority spin.", "The magnetic order is undecided, since a rougher run with opposed spins, which are slight within the atomic spheres, ended near or below parallel spins and wasn't followed up. The values are for the lowest of the other states.", "No state is clearly lower than this one, of those found from eight collinear starts. The list's distances and energies, per O, are from rougher runs with fewer k-points, on the structure relaxed from parallel spins. With the full k-points, and relaxed only where that promised a gain, the best other state lies 4.6 meV per O higher. One rougher run, whose opposed spins are slight within the atomic spheres, ended 2.5 meV per O above parallel spins, and isn't counted among the other states. So parallel spins may lead by less or not at all.", "The ground state's Fermi level lies about 0.1 eV below a gap of about 3.4 eV, with 1 hole between them for every 15 atoms. It is a half-metal, with its gap in the majority spin. The polarisation's average reaches an edge of that gap, so the polarisation isn't a half-metal's 100% in the other spin, and the crystal may only be near one. The crystal's carriers and moments are those of holes in its anions' p bands. A functional without exact exchange spreads such holes too far, and so can a hybrid on the same symmetric structure. A real crystal would probably trap them, on single anions or in bonds between two, and not be a magnetic metal."]}}